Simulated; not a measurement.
{"formula": "Ba2In4GaAl3", "space_group": "P-4m2", "property": "orbital make-up of the electronic states", "method": {"name": "r²SCAN, with Löwdin's projections of the states", "program": "our DFT code", "known_error": "In our tests on 61 crystals, our DFT code and VASP agreed within 0.05 eV on a centre and 1 point on a share nine times in ten, but another choice of orbitals often changes a share by 10 to 60% of itself, and typically moves a centre by 0.1 eV, or by 0.3 for an early metal's d and 0.7 for a metal's p."}, "notes": ["Our DFT code projects the states on free atoms' orbitals, made orthogonal by Löwdin's method, and our own script averages over energy, so counts and shares are approximate.", "A shell's centre is the mean energy of the middle 80% of its filled states, over all its element's atoms, and its marks are the means around their 10% and 90% points. Its count includes its share of the bonds, so a formally empty shell has one too.", "Energies are from the Fermi level, and states are counted down to −17 eV. A shell may have gaps between its marks, so its centre is a mean and needn't be a level. Weight in a distant band can pull a mark far out, and the centre too.", "Densities of states are of both spins, and are converged to about 5%, except beside narrow peaks and in dips. Those at the Fermi level are averaged over about 0.1 eV, so beside a steep edge they take in its tail.", "The rest of the states lies in shells that aren't named, such as most elements' outer s, or in no orbital, as between the atoms. Most metals' empty p shells aren't projected on, so their neighbours' counts and shares take in part of that weight.", "The empty d shell of Ba is projected on for the shares, and not for the counts.", "The d shell of Ba is wide enough to take in part of the neighbours' states, so its weight at the Fermi level can be too high.", "These states are calculated without spin–orbit coupling, which would split Ba 5p and In 5p."], "values": {"filled_shells": {"Ba 5p": {"electrons_per_atom": 5.9, "centre_eV": -14.0, "lower_mark_eV": -14.1, "upper_mark_eV": -13.4}, "In 5s": {"electrons_per_atom": 1.1, "centre_eV": -5.92, "lower_mark_eV": -8.6, "upper_mark_eV": -2.3}, "In 5p": {"electrons_per_atom": 2.3, "centre_eV": -2.95, "lower_mark_eV": -7.4, "upper_mark_eV": -0.7}, "Ga 4s": {"electrons_per_atom": 1.2, "centre_eV": -6.02, "lower_mark_eV": -8.8, "upper_mark_eV": -1.8}, "Ga 4p": {"electrons_per_atom": 2.2, "centre_eV": -3.03, "lower_mark_eV": -7.7, "upper_mark_eV": -0.7}, "Al 3p": {"electrons_per_atom": 2.3, "centre_eV": -2.91, "lower_mark_eV": -7.9, "upper_mark_eV": -0.7}}, "states_at_the_fermi_level_per_eV_per_atom": 0.25, "mean_states_per_eV_per_atom_in_ranges_from_the_fermi_level": {"−1.5 to 0 eV": 0.4, "−0.3 to 0 eV": 0.25, "0 to 0.3 eV": 0.22, "0 to 1.5 eV": 0.41}, "shares_at_the_fermi_level_percent": {"In 5p": 33, "Al 3p": 25, "Ba 5d": 16, "Ga 4p": 9, "In 5s": 7, "Ga 4s": 4, "the rest": 7}, "states_at_the_fermi_level_per_eV_per_atom_of_its_element": {"Ba 5d": 0.2, "In 5s": 0.043, "In 5p": 0.2, "Ga 4s": 0.09, "Ga 4p": 0.23, "Al 3p": 0.21}}, "structure": {"cell": {"a": 4.804, "c": 11.556}, "sites": [["Ba", "2g", 0, 0.5, 0.2541], ["In", "1a", 0, 0, 0], ["In", "1b", 0.5, 0.5, 0], ["In", "2g", 0, 0.5, 0.6293], ["Ga", "1c", 0.5, 0.5, 0.5], ["Al", "1d", 0, 0, 0.5], ["Al", "2g", 0, 0.5, 0.8663]], "relaxed_in": "r²SCAN", "starting_structure": "a calculated one from the Alexandria database"}, "ground_state": {"method": "r²SCAN", "program": "our DFT code", "energy_above_hull_meV_per_atom": 37, "magnetic_order": "none"}, "repeats": [{"of": "the analysis of the shells", "report": ["Our own script projected VASP's r²SCAN states of our DFT code's structure on free atoms' orbitals, made orthogonal by Löwdin's method, so counts and shares are approximate.", "Filled states per atom, of the shells that this analysis covers, with their centre, and in brackets their mean energies around the 10% and the 90% mark: Ba 5p, 5.9 electrons at −14.00 eV (−14.11 to −13.42); In 5s, 1.1 electrons at −5.89 eV (−8.56 to −2.23); In 5p, 2.3 electrons at −2.97 eV (−7.47 to −0.74); Ga 4s, 1.2 electrons at −6.03 eV (−8.84 to −1.80); Ga 4p, 2.2 electrons at −3.09 eV (−8.11 to −0.75); Al 3p, 2.3 electrons at −2.99 eV (−8.35 to −0.72).", "Energies are from the Fermi level, and states are counted down to −17 eV. A shell may have gaps between its marks, and a little weight in a distant band can pull either one far out."]}, {"of": "the analysis of the Fermi level", "report": ["Our own script projected VASP's r²SCAN states of our DFT code's structure on free atoms' orbitals, made orthogonal by Löwdin's method, so counts and shares are approximate.", "States at the Fermi level, per eV and per atom of each element: Ba 5d 0.189, In 5s 0.042, In 5p 0.198, Ga 4s 0.086, Ga 4p 0.228 and Al 3p 0.199. So the states there are 15% Ba 5d, 7% In 5s, 32% In 5p, 4% Ga 4s, 9% Ga 4p, 25% Al 3p and 8% in other orbitals. The d shell of Ba is wide enough to take in part of its neighbours' states, so its share can be too high.", "All the states, of both spins, per eV and atom: 0.244 at the Fermi level. Below it they average 0.248 over 0.3 eV and 0.402 over 1.5 eV, and above it 0.218 and 0.412.", "Within 1.5 eV of the Fermi level, and averaged over about 0.1 eV, that density is highest (0.73) at +1.25 eV. It is lowest (0.21) at +0.25 eV."]}], "notes_on_the_results": {"notes": ["Within 1.5 eV of the Fermi level the density of states, per eV and atom and averaged over about 0.1 eV, is highest (0.73) at +1.25 eV. Within 1.5 eV of the Fermi level it is lowest (0.21) at +0.25 eV."]}, "run_times": {"this_property": ["Our DFT code, r²SCAN single point with density of states, 2 runs (10 atoms, 192 k-points, 1,176-point k-mesh for the density of states): 30 s each on 16 vCPUs (AMD EPYC).", "Of these, the runs added for the analysis of the shells (methods run: r²SCAN) used 8.0 vCPU-minutes.", "Of these, the runs added for the analysis of the Fermi level (methods run: r²SCAN) used 8.0 vCPU-minutes.", "A calculation may also rest on runs that weren't added for it."]}}